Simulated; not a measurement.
{"formula": "RbZn4P3", "space_group": "P4/mmm", "property": "electronic permittivity and Born charges", "method": {"name": "HSE06 perturbation theory, with the ions held, on the structure from r²SCAN", "program": "dft", "known_error": "In our tests of HSE06 on 19 crystals without moments, the electronic permittivity was typically 2% from the measured one, and at worst 35% too low."}, "notes": ["The indices and the reflectance, at normal incidence, hold well below the gap and above the vibrations, and the polarisability is by Clausius and Mossotti's relation. A single permittivity is a mean over directions, and the single index and the reflectance follow from the mean electronic permittivity. The principal indices are listed lowest first, and the birefringence is their spread.", "Tensors have x along a and y in the plane of a and b, and a Born tensor is that of the atom at its site's listed position, with a row for each direction of the field. An element's sites are numbered in the structure's order.", "The structure's stability wasn't tested in HSE06."], "caution": "Some of these results are doubtful; see the notes after them.", "values": {"electronic_permittivity": 7.96, "refractive_index": 2.82, "principal_refractive_indices": [2.464, 2.983, 2.983], "birefringence": 0.52, "reflectance_below_the_gap": 0.227, "electronic_polarisability_Å3_per_formula_unit": 27.5, "electronic_permittivity_tensor": [[8.9, 0, 0], [0, 8.9, 0], [0, 0, 6.07]], "born_charges_e": [{"site": "Rb", "mean": 1.58, "tensor": [[1.22, 0, 0], [0, 1.22, 0], [0, 0, 2.3]]}, {"site": "Zn", "mean": 1.74, "tensor": [[2.12, 0, 0], [0, 2.28, 0], [0, 0, 0.81]]}, {"site": "P1", "mean": -3.46, "tensor": [[-4.14, 0, 0], [0, -4.14, 0], [0, 0, -2.1]]}, {"site": "P2", "mean": -2.54, "tensor": [[-2.95, 0, 0], [0, -2.95, 0], [0, 0, -1.72]]}]}, "structure": {"cell": {"a": 4.033, "c": 10.14}, "sites": [["Rb", "1a", 0, 0, 0], ["Zn", "4i", 0, 0.5, 0.3444], ["P", "1b", 0, 0, 0.5], ["P", "2h", 0.5, 0.5, 0.2175]], "relaxed_in": "r²SCAN", "starting_structure": "a measured one from the Crystallography Open Database"}, "ground_state": {"method": "r²SCAN", "program": "dft", "energy_above_hull_meV_per_atom": 0, "magnetic_order": "none"}, "notes_on_the_results": {"notes": ["Those differ slightly, which adds to the error of any difference between the runs, and can by itself fail a check.", "The field's first k-mesh was too coarse, so HSE06's response is from a finer one.", "Where the gap without exact exchange is narrow or closed, as it is here, HSE06's electronic permittivity can be far off.", "The remaining notes are on the crystal's structure and ground state.", "Learned potentials relaxed some other structures of this formula and put them higher, and DFT didn't calculate them, so one may still be lower.", "In r²SCAN, a gap as narrow as this crystal's is often half the real one, or less."]}, "run_times": {"this_property": ["HSE06 single point (8 atoms, 64 k-points): 10 s on 16 vCPUs (AMD EPYC).", "HSE06 DFPT permittivity and Born charges with their ground state (8 atoms, 64 k-points): 5.6 min on 16 vCPUs (AMD EPYC).", "HSE06 DFPT permittivity and Born charges with their ground state (8 atoms, 216 k-points, further k-points of its own for the field's response): 1.9 min on 32 vCPUs (AMD EPYC).", "Together these used 2.6 vCPU-hours."]}}